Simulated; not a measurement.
{"formula": "OsB2", "space_group": "Pmmn", "property": "the elastic constants, and the bulk, shear and Young's moduli", "method": {"name": "small strains, starting from the crystal as relaxed in MS2", "program": "VASP 6.6.1", "run_in": "MS2", "as_run": ["VASP strained the relaxed crystal, in MS2."], "in_general": "The cell is strained slightly along each independent direction, its atoms are relaxed, and the elastic constants are read from the stresses, in the ground state's own method and magnetic order. The moduli are Hill's means for a dense polycrystal at 0 K. They say how a perfect crystal gives at first, and nothing of when it yields or breaks. Our DFT code, VASP or ABINIT gives the forces and stresses, and our own scripts fit the constants to them. Outside our DFT code they also relax the atoms, and they correct VASP's stress for its cutoff."}, "notes": ["VASP strained the relaxed crystal, in MS2."], "structure": {"origin_choice": 2, "cell": {"a": 2.85, "b": 4.649, "c": 4.08}, "sites": [["Os", "2a", 0.25, 0.25, 0.1517], ["B", "4e", 0.25, 0.0578, 0.6352]], "relaxed_in": "MS2", "starting_structure": "a measured one from the Crystallography Open Database"}, "values": {"bulk_modulus_in_GPa": 336, "shear_modulus_in_GPa": 186, "Young's_modulus_in_GPa": 472}, "notes_on_the_results": {"notes": ["Elastic constants in GPa (atoms relaxed under strains of about 2%, x along a and y in the plane of a and b): C₁₁ = 594, C₁₂ = 187, C₁₃ = 130, C₂₂ = 618, C₂₃ = 191, C₃₃ = 816, C₄₄ = 212, C₅₅ = 86.4, C₆₆ = 207.", "A polycrystal, by Hill's mean: bulk modulus 336 GPa, shear modulus 186 GPa, Young's modulus 472 GPa, Poisson's ratio 0.27."]}, "run_times": {"this_calculation": ["The learned potential PET-OMat, finite-difference Hessian to precondition DFT's relaxation, 6 runs (6 atoms): 11 to 12 s each on 4 vCPUs (AMD EPYC), summing to 68 s.", "VASP, MS2 relaxation in a fixed cell for the elastic constants, 6 runs (6 atoms, 6,120 k-points): from 10 min (3 steps) to 30 min (5 steps) on 32 vCPUs (AMD EPYC), summing to 98 min.", "Together these used 52 vCPU-hours."]}}